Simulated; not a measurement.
{"formula": "InV2Cl6", "space_group": "P-31m", "property": "plasma frequency and Fermi velocity", "method": {"name": "r²SCAN+U+rVV10 (U = 1 eV on V)", "program": "The DFT code and BoltzTraP2 26.3.1", "known_error": "In our tests on 28 metals, its plasma frequencies missed the measured ones by 13% in the median and were mostly too high, most of all in the magnets Fe and FeSn, at 1.7 and 2.6 times the measured."}, "notes": ["BoltzTraP2 interpolated the bands from 719 irreducible k-points. The sums over the Fermi surface are at 300 K, without spin–orbit coupling. The plasma frequency is Drude's, unscreened. All electrons are taken to have one mean free path λ, which isn't calculated. Correlations that make electrons heavier are left out.", "These figures depend on the U, and this method can leave a real Mott insulator metallic.", "These are the figures of the magnetic order that is given, and can change much with that order.", "The remaining notes are on the crystal's structure and ground state.", "r²SCAN+U+rVV10 can choose the wrong magnetic order, or give one to a crystal that really has none."], "caution": "Some of these results are doubtful; see the notes after them.", "structure": {"cell": {"a": 6.381, "c": 5.977}, "sites": [["In", "1a", 0, 0, 0], ["V", "2d", "1/3", "2/3", 0.5], ["Cl", "6k", 0.3654, 0, 0.2658]], "relaxed_in": "r²SCAN+U+rVV10 (U = 1 eV on V)", "starting_structure": "a calculated one from the Alexandria database"}, "values": {"plasma_frequency_eV": 0.58, "rms_fermi_velocity_1e5_m_per_s": 2.81, "resistivity_times_mean_free_path_1e-16_ohm_m2": 439, "lowest_plasma_frequency_eV": 0.53, "highest_plasma_frequency_eV": 0.6, "resistivity_times_mean_free_path_along_best_axis_1e-16_ohm_m2": 426, "resistivity_times_mean_free_path_along_worst_axis_1e-16_ohm_m2": 468, "spin_polarisation_of_current_percent": 29}, "ground_state": {"method": "r²SCAN+U+rVV10", "program": "dft", "energy_above_hull_meV_per_atom": 81, "magnetic_order": "ferromagnetic"}, "notes_on_the_results": {"notes": ["The plasma frequency is 0.60 eV in the ab plane and 0.53 along c, with a root mean square of 0.58.", "The resistivity times λ is 426 × 10⁻¹⁶ Ω m² in the ab plane and 468 along c, with a harmonic mean of 439.", "The mean plasma frequency is 0.46 eV for the majority spin and 0.34 eV for the minority spin, which add in squares. In these sums the two spins have 0.02 and 0.02 states per eV and atom, with root-mean-square velocities of 3.36 and 2.25 × 10⁵ m/s. With one relaxation time, the current's spin polarisation is 29%, in favour of the majority spin.", "In this method it has few carriers, whose number rests on a slight overlap of the bands, so these figures are only rough.", "The remaining notes are on the crystal's structure and ground state.", "The crystal comes out as a metal with its U, which suits insulators: a U favours moments, and an order of charges or orbitals that would open a gap can be missed."]}, "run_times": {"this_property": ["r²SCAN+U+rVV10 single point with band energies, 5 runs (9 atoms, 448 k-points, spin-polarised): from 26 s (bands at 109 k-points) to 40 s (bands at 320 k-points) on 16 vCPUs (Intel Xeon), summing to 2.8 min.", "BoltzTraP2, band interpolation and Boltzmann transport, 3 runs (9 atoms, 5 bands): from 3 s (109 irreducible k-points) to 3 s (719 irreducible k-points) on 4 vCPUs, summing to 9 s.", "Together these used 45 vCPU-minutes."]}}